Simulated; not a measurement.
{"formula": "K3LaNp2Te6", "space_group": "C2/m", "property": "magnetic ground state among collinear orders", "method": {"name": "r²SCAN+rVV10", "program": "dft", "known_error": "On compounds of Ce, Yb and the actinides in our tests, it told rightly whether a magnet has a net moment or is an antiferromagnet in 29 of 41, and gave moments to 30 of 43 that have no magnetic order."}, "notes": ["The moments are spins alone, and a site's is that within a sphere whose radius is about 0.4 of its atom's shortest bond.", "A label such as Te1 counts that element's sites, in the structure's order.", "A partly filled 5f shell has several states in r²SCAN, and a calculation can end in one that is up to 0.1 eV per atom above the lowest, with another gap and another ranking of the magnetic orders.", "The moments on neptunium are the spins alone, without the orbital moment, which opposes the spin and is usually as large or larger. The real moments on neptunium, and their order, may be quite different, or they may vanish.", "Spin–orbit coupling, which is left out, splits the 5f bands of neptunium, and may change the band gap markedly.", "With moments on an open 5f shell, the gap in r²SCAN+rVV10 was typically one to two thirds of HSE06's in our tests, both without spin–orbit coupling, which may narrow them."], "caution": "Some of these results are doubtful; see the notes after them.", "values": {"magnetic_order": "ferromagnetic", "kind_of_order_is_decided_in_this_method": false, "net_moment_μB_per_formula_unit": 8.0, "magnetisation_T": 0.21, "site_moments_μB": {"Np": 3.86, "Te1": -0.03, "Te2": -0.03}, "list_of_orders": [{"order": "spins opposed in half of the Np–Np pairs at 4.61 Å, none at 4.63 Å and half at 8.51 Å", "energy_meV_per_magnetic_atom": -17.2}, {"order": "spins opposed in half of the Np–Np pairs at 4.61 Å, all at 4.63 Å and half at 8.51 Å", "energy_meV_per_magnetic_atom": -15.0}, {"order": "spins opposed in none of the Np–Np pairs at 4.61 Å, all at 4.63 Å and none at 8.51 Å", "energy_meV_per_magnetic_atom": -14.5}, {"order": "spins opposed in none of the Np–Np pairs at 4.61 Å, all at 4.63 Å and all at 8.51 Å", "energy_meV_per_magnetic_atom": -14.5}, {"order": "spins opposed in all of the Np–Np pairs at 4.61 Å, all at 4.63 Å and none at 8.51 Å", "energy_meV_per_magnetic_atom": -11.4}, {"order": "parallel spins", "energy_meV_per_magnetic_atom": 0}]}, "structure": {"cell": {"a": 7.992, "b": 13.872, "c": 8.517, "beta": 108.36}, "sites": [["K", "2a", 0, 0, 0], ["K", "4g", 0, 0.3349, 0], ["La", "2d", 0, 0.5, 0.5], ["Np", "4h", 0, 0.1669, 0.5], ["Te", "4i", 0.2336, 0, 0.7176], ["Te", "8j", 0.242, 0.3311, 0.7183]], "relaxed_in": "r²SCAN+rVV10", "starting_structure": "a calculated one from the Alexandria database"}, "ground_state": {"method": "r²SCAN+rVV10", "program": "dft", "energy_above_hull_meV_per_atom": 0}, "notes_on_the_results": {"notes": ["By their coarse meshes of k-points, the list's energies can be several meV off.", "The magnetic order is undecided, since the states that were compared may fill their orbitals differently. The values are for the one that ends lowest.", "This is the lowest state found from ten collinear starts. The list's distances and energies, per Np, are from rougher runs with fewer k-points, on the structure relaxed from parallel spins. With the two compared states relaxed and with the full k-points, the best other state lies 2.6 meV per Np higher. The gap depends on the magnetic order: on the k-points of the final runs in r²SCAN+rVV10, an order with opposed spins at +2.6 meV per Np has a gap about 0.3 eV wider than the given order's. The list leaves out further states, from −11.3 up.", "The rougher runs and the final ones disagree by far more than their k-points explain, so they probably reached different fillings of the orbitals. So the differences from parallel spins in the list aren't couplings of the spins, and the order is in doubt.", "Its bands and formation energy have no values with spin–orbit coupling, since the further runs for that didn't find the crystal's gap again, even without the coupling.", "The sizes of their spin moments in μB with the coupling, and in brackets without it, are: Np 3.72 (3.84), net 7.77 (8.00) per formula unit."]}}